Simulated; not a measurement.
{"formula": "RuSbAs", "space_group": "Pmn2_1", "property": "Seebeck coefficient against doping and temperature", "of": {"carriers": "holes"}, "method": {"name": "Boltzmann equation at a constant relaxation time, on r²SCAN's bands with spin–orbit coupling", "program": "The DFT code and BoltzTraP2 26.3.1", "known_error": "In our tests on 18 doped crystals with gaps under 1 eV in r²SCAN, it missed 76 measured coefficients by 24 μV/K in the median, and nine in ten by under 100."}, "notes": ["BoltzTraP2 interpolated the bands from 593 k-points that symmetry leaves distinct, and misses further points near the edges by about 2 meV.", "Each mass is that of one parabolic band with as many holes and the same conductivity or Seebeck coefficient. Those are of the holes alone, and count the undoped crystal's own among them.", "The values without an axis are for grains of all orientations side by side.", "While one sign of carrier conducts, the coefficient depends on how the relaxation time changes with energy, and not on its length. The second set of values has scattering in proportion to the density of states, which in doped crystals missed measurements by more, nearly always falling short, and sometimes had the wrong sign.", "Doping only moves the Fermi level in the static crystal's bands, which is crude at 10²¹ per cm³. Phonon drag and polarons are left out, and whether the crystal can be so doped or so heated isn't calculated."], "caution": "Some of these results are doubtful; see the notes after them.", "structure": {"cell": {"a": 3.117, "b": 5.703, "c": 6.463}, "sites": [["Ru", "2a", 0, 0.2298, 0], ["Sb", "2a", 0, 0.4205, 0.369], ["As", "2a", 0, 0.066, 0.6432]], "relaxed_in": "r²SCAN", "starting_structure": "a calculated one from the Open Quantum Materials Database"}, "values": {"net_doping_per_cm3": [1e+18, 1e+19, 1e+20, 1e+21], "seebeck_coefficient_microvolt_per_K": {"300 K": [569, 377, 217, 100], "600 K": [124, 405, 337, 170], "900 K": [36, 88, 319, 212]}, "seebeck_coefficient_with_scattering_by_density_of_states_microvolt_per_K": {"300 K": [431, 239, 86, 33], "600 K": [-95, 195, 198, 74], "900 K": [-138, -110, 129, 116]}, "seebeck_coefficient_by_axis_microvolt_per_K": {"a": {"300 K": [562, 370, 209, 97], "600 K": [93, 387, 328, 162], "900 K": [-16, 36, 294, 200]}, "b": {"300 K": [566, 375, 217, 101], "600 K": [38, 366, 334, 165], "900 K": [-14, 36, 293, 202]}, "c": {"300 K": [582, 390, 225, 104], "600 K": [305, 471, 350, 182], "900 K": [186, 232, 371, 233]}}, "conductivity_over_relaxation_time_1e18_per_ohm_m_s": {"300 K": [0.044, 0.44, 4.2, 36], "600 K": [0.27, 0.45, 3.5, 31], "900 K": [1.9, 1.9, 3.4, 26]}, "conductivity_over_relaxation_time_by_axis_1e18_per_ohm_m_s": {"a": {"300 K": [0.05, 0.49, 4.5, 36], "600 K": [0.3, 0.47, 3.6, 31], "900 K": [2.0, 2.0, 3.4, 26]}, "b": {"300 K": [0.045, 0.45, 4.2, 36], "600 K": [0.32, 0.47, 3.5, 31], "900 K": [2.1, 2.1, 3.4, 26]}, "c": {"300 K": [0.038, 0.38, 3.7, 34], "600 K": [0.2, 0.4, 3.3, 31], "900 K": [1.4, 1.5, 3.3, 28]}}, "undoped_seebeck_coefficient_microvolt_per_K": {"300 K": 106, "600 K": 64, "900 K": 30}, "undoped_seebeck_coefficient_with_scattering_by_density_of_states_microvolt_per_K": {"300 K": -34, "600 K": -136, "900 K": -141}, "undoped_seebeck_coefficient_by_axis_microvolt_per_K": {"a": {"300 K": 126, "600 K": 33, "900 K": -22}, "b": {"300 K": -67, "600 K": -21, "900 K": -19}, "c": {"300 K": 407, "600 K": 255, "900 K": 180}}, "undoped_conductivity_over_relaxation_time_1e18_per_ohm_m_s": {"300 K": 0.0021, "600 K": 0.27, "900 K": 1.9}, "undoped_conductivity_over_relaxation_time_by_axis_1e18_per_ohm_m_s": {"a": {"300 K": 0.0023, "600 K": 0.29, "900 K": 2.0}, "b": {"300 K": 0.0026, "600 K": 0.32, "900 K": 2.1}, "c": {"300 K": 0.0013, "600 K": 0.19, "900 K": 1.4}}, "undoped_carriers_of_each_sign_per_cm3": {"300 K": 2.5e+16, "600 K": 3.9e+18, "900 K": 3.1e+19}, "fermi_level_below_the_valence_band_top_eV": {"300 K": [-0.09, -0.03, 0.04, 0.15], "600 K": [-0.19, -0.14, -0.03, 0.12], "900 K": [-0.22, -0.21, -0.12, 0.07]}, "conductivity_mass_in_electron_masses": {"300 K": [0.64, 0.64, 0.68, 0.79], "600 K": [0.8, 0.8, 0.81, 0.91], "900 K": [0.98, 0.98, 0.99, 1.1]}, "seebeck_mass_in_electron_masses": {"300 K": [1.8, 1.9, 2.4, 3.6], "600 K": [3.1, 3.1, 3.2, 3.7], "900 K": [3.4, 3.4, 3.5, 3.6]}, "highest_power_factor_over_relaxation_time_1e10_W_per_m_K2_s": {"300 K": 36, "600 K": 89, "900 K": 120}, "doping_at_that_power_factor_per_cm3": {"300 K": 1e+21, "600 K": 1e+21, "900 K": 1e+21}, "seebeck_coefficient_at_that_power_factor_microvolt_per_K": {"300 K": 100, "600 K": 170, "900 K": 212}, "gap_of_these_bands_eV": 0.36}, "ground_state": {"method": "r²SCAN", "program": "dft", "energy_above_hull_meV_per_atom": 23, "magnetic_order": "none"}, "notes_on_the_results": {"notes": ["The undoped crystal's own electrons and holes change the coefficient by 10 μV/K or more up to 10¹⁹ per cm³ at 600 K and up to 10²⁰ at 900 K, and the second set's often at heavier doping and lower temperature too. Those values hang on the gap, and on giving electrons and holes the same relaxation time. r²SCAN usually makes a gap too narrow. HSE06 gives these bands a gap of 0.72 eV.", "The bands have a gap of 0.36 eV, against a gap of 0.41 eV without spin–orbit coupling.", "Within 0.3 eV of their top, the valence bands have maxima at a point near k = (0.13, 0.38, 0) (4 valleys, in one spin–orbit branch), at the zone-boundary point k = (0.5, 0.5, 0.5) (one valley, shared by 2 bands, 0.04 eV lower), at a point near k = (0.13, 0.39, 0) (4 valleys, in one spin–orbit branch, 0.07 eV lower), at a point near k = (0.16, 0.5, 0.47) (2 valleys, 0.07 eV lower) and further off at other points. Here k is in the reciprocal axes of the conventional cell. Valleys with a barrier of under 15 meV between them count as one. Where the coupling parts the spins, a valley that is named for a point may lie beside it.", "The undoped values hang on the gap, and the coefficient above all on the assumption that electrons and holes have the same relaxation time. At 300, 600 and 900 K the two sets disagree even in its sign, so the bands alone don't settle it. At 300 K they hold only for a perfect crystal, since a real one's defects can outnumber so few carriers.", "The highest power factor is sought among the dopings of 10¹⁷ to 10²¹ per cm³ that give the coefficient the carriers' own sign, and leave the Fermi level within 0.5 eV of the gap. At 300, 600 and 900 K it is still rising at one of those limits.", "The remaining notes are on the crystal's structure and ground state.", "In r²SCAN, a gap as narrow as this crystal's is often half the real one, or less."]}, "run_times": {"this_property": ["r²SCAN+SOC single point with band energies, 3 runs (6 atoms, 168 k-points): from 14 s (bands at 75 k-points) to 31 s (bands at 295 k-points) on 16 vCPUs (AMD EPYC), summing to 73 s.", "BoltzTraP2, band interpolation and Boltzmann transport (6 atoms, 16 bands, 593 irreducible k-points): 10 s on 4 vCPUs (AMD EPYC).", "BoltzTraP2, band interpolation and search for valleys (6 atoms, 16 bands, 593 irreducible k-points): 7 s on 4 vCPUs (AMD EPYC).", "Together these used 21 vCPU-minutes."]}}